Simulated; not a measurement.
{"formula": "TlNdTe2", "space_group": "R-3m", "property": "Bader charges", "method": {"name": "r²SCAN+rVV10, with Bader's analysis of the density", "program": "our DFT code", "known_error": "In our tests on ten compounds of lanthanides with 4f in the core, our DFT code's charge on the lanthanide was 0.03 to 0.08 e higher than VASP's, and no other element's differed by more."}, "notes": ["A Bader charge is not an oxidation state: in a salt it's usually smaller, and in an alloy it also counts how the atoms share the space.", "Our own script averages the atoms' charges, and gives any maximum of the density on a bond between two like atoms of a non-metal or metalloid to those atoms.", "The values leave out spin–orbit coupling.", "The remaining notes are on the crystal's structure and ground state.", "Nd is calculated as trivalent, with its 4f electrons held in the core, so their moment and levels are left out. Its PAW file is pslibrary's, regenerated with an added f projector that was set by agreement with VASP.", "Without spin–orbit coupling, a narrow gap in r²SCAN+rVV10 of a compound of Sb, Te, Hg or Tl can be too wide as well as too narrow.", "With spin–orbit coupling a gap in r²SCAN+rVV10 is usually too narrow, so it needn't be nearer the real one than the gap without.", "The ground state's values with spin–orbit coupling are our DFT code's without it, plus the changes that VASP finds in r²SCAN, since our DFT code can't add it with our PAW files that hold 4f electrons in the core."], "caution": "The crystal's structure or ground state is in some doubt; see the notes after the results.", "structure": {"cell": {"a": 4.529, "c": 24.226}, "sites": [["Tl", "3a", 0, 0, 0], ["Nd", "3b", 0, 0, 0.5], ["Te", "6c", 0, 0, 0.2412]], "relaxed_in": "r²SCAN+rVV10", "starting_structure": "a calculated one from the Materials Project"}, "values": {"mean_charges_e": {"Tl": 0.5, "Nd": 1.75, "Te": -1.12}, "mean_basin_volumes_Å3": {"Tl": 32.1, "Nd": 21.6, "Te": 44.8}}, "ground_state": {"method": "r²SCAN+rVV10", "program": "our DFT code", "energy_above_hull_meV_per_atom": 0, "magnetic_order_without_4f_moments": "none"}, "notes_on_the_results": {"notes": ["The remaining notes are on the crystal's structure and ground state.", "The ground state's band edges weren't searched for again with spin–orbit coupling, so its gap with that may be too wide."]}, "run_times": {"this_property": ["Our DFT code, r²SCAN+rVV10 single point with Bader charges (4 atoms, 256 k-points): 13 s on 4 vCPUs (Intel Xeon)."]}}